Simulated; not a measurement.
{"material": "amorphous Sb₁₀Se₉₀", "family": "infrared chalcogenide glasses", "design": {"base": "Se", "second": "Sb", "second_percent": 10, "third": null, "third_percent": 0, "fourth": null, "fourth_percent": 0}, "nominal_atomic_percent": {"Sb": 10.0, "Se": 90.0}, "method": "One cell of this glass. A learned potential (a NEP) made a melt of about 100 atoms at 1400 K. The DFT code then cooled it on r²SCAN+rVV10's own forces, from 1200 to 300 K at 14 K/ps under 0.3 GPa, at Γ, with large-core PAW datasets, a cutoff of 300 eV, a smearing of 0.15 eV, steps of 10 fs and a loose convergence of the electrons. It then relaxed the atoms and the volume at 0 K, with its usual datasets. One cell's values scatter about the glass's. The load was chosen to bring six trial glasses near their measured densities when a learned potential cooled them. So fast a quench leaves more disorder than a real glass has, and the composition may really crystallise or unmix. The DFT code calculated the cells in r²SCAN+rVV10 at Γ, without spin. A cell counts as relaxed if no force is over 0.15 eV/Å. A learned potential proposes how the ions follow a strain or a field, and directions in which it slides are pinned. That can leave one cell's modulus a fifth too high. The moduli are Voigt's averages, an upper bound. Neighbours are counted within 0.4 Å of the sum of their covalent radii but not across four-membered rings, and their means are over the atoms. The mean bond length averages each kind of bond's median. The formation energy is from the elements' crystals, in the same build and at the same cutoff but on their own k-meshes, with no correction. The electrons' responses are plain r²SCAN's. ε∞ and the Born charges are by perturbation theory, on a shifted 2×2×2 mesh. The spectrum is the DFT code's, of independent electrons on a 2×2×2 mesh, with the empty bands raised by HSE06's shift. Tauc's line is fitted where α is 100,000 to 400,000 per cm. The index is at 1550 nm, from that spectrum alone. The index leaves out the defects' absorption, below the Tauc gap or under 0.25 eV in r²SCAN. From that cut up to the foot of the range of Tauc's fit, or to 0.2 eV above the cut if that is higher, ε₂ is capped by a curve of Tauc's form, (1 − cut/E)², which is scaled to meet the spectrum there, so that ε₂ falls to zero with no step. That shape is a choice. The cut, and the share of ε₂ that the cap keeps, are the whole glass's. A nearly gapless cell's index can be a fifth from the others'. In plain r²SCAN this cell's gap is 1.42 eV at Γ, but 1.33 eV on the spectrum's mesh, so a gap at Γ overstates its band gap.", "check_against_measurements": "None of these values has been checked against measurements.", "atoms_in_the_cell": {"Sb": 10, "Se": 90}, "density_g_per_cm3": 4.381, "youngs_modulus_gpa": null, "mean_coordination": 2.12, "mean_bond_length_angstrom": 2.429, "formation_energy_ev_per_atom": 0.01, "static_dielectric_constant": 9.235, "refractive_index": 2.651, "tauc_gap_ev": null, "bulk_modulus_gpa": null, "shear_modulus_gpa": null, "electronic_dielectric_constant": 7.251, "hse06_gap_between_levels_at_gamma_ev": 1.952, "failures": [], "structure_relaxed_by_dft": {"cubic_cell_side_angstrom": 14.668, "positions_angstrom": {"Sb": [[10.726, 13.933, 11.131], [10.233, 10.138, 7.674], [5.365, 14.539, 3.822], [7.245, 11.73, 10.922], [13.606, 2.983, 1.465], [13.159, 7.96, 8.467], [3.806, 11.17, 3.768], [0.75, 9.279, 5.689], [3.311, 13.335, 11.742], [2.136, 5.763, 6.654]], "Se": [[4.748, 9.21, 1.425], [7.853, 11.974, 4.525], [2.78, 7.306, 10.475], [7.961, 9.548, 9.52], [12.561, 2.398, 4.996], [0.75, 9.272, 8.292], [12.858, 14.59, 14.145], [5.722, 14.109, 12.58], [6.722, 9.79, 7.477], [9.91, 12.548, 3.485], [0.088, 5.049, 9.52], [4.613, 7.597, 9.051], [0.09, 6.74, 5.422], [12.575, 6.44, 2.348], [0.908, 4.411, 13.16], [11.216, 6.947, 4.211], [9.512, 7.643, 6.937], [14.065, 0.424, 1.406], [1.229, 4.018, 0.781], [9.94, 6.132, 8.674], [8.569, 0.626, 10.749], [11.527, 4.673, 7.535], [3.134, 0.8, 8.776], [3.378, 9.352, 5.546], [10.201, 10.117, 0.725], [7.228, 6.815, 11.541], [9.996, 4.672, 0.296], [13.514, 11.19, 13.895], [1.121, 3.334, 7.028], [6.859, 10.155, 1.572], [9.72, 4.1, 11.63], [3.487, 11.264, 8.371], [11.234, 3.449, 13.388], [1.746, 8.03, 0.684], [12.838, 3.704, 9.177], [5.28, 6.839, 1.348], [5.594, 2.329, 14.459], [3.496, 13.636, 0.634], [13.197, 12.459, 8.725], [12.472, 0.008, 4.93], [8.14, 14.625, 6.385], [5.631, 11.845, 7.56], [14.528, 3.018, 3.888], [3.075, 5.359, 4.28], [6.42, 10.217, 12.909], [14.477, 14.195, 12.477], [0.044, 1.441, 11.165], [9.339, 3.872, 3.407], [11.129, 6.727, 0.516], [6.837, 4.288, 9.178], [3.82, 1.755, 2.894], [5.336, 3.284, 1.944], [14.521, 7.624, 14.06], [9.561, 11.871, 12.118], [2.643, 11.987, 13.843], [11.662, 9.638, 9.757], [9.753, 2.514, 9.942], [8.469, 3.644, 5.721], [12.365, 10.204, 5.981], [7.929, 1.885, 14.4], [12.519, 10.231, 1.079], [8.193, 0.662, 1.717], [5.38, 0.913, 9.444], [11.139, 9.32, 4.177], [0.79, 9.06, 2.598], [1.472, 11.292, 2.582], [7.536, 9.753, 3.813], [5.182, 4.462, 4.808], [9.547, 12.356, 1.175], [14.527, 14.247, 7.996], [9.625, 1.93, 6.643], [10.009, 1.764, 2.824], [5.74, 13.228, 0.107], [3.691, 7.356, 12.653], [2.861, 1.812, 6.648], [3.228, 13.504, 4.855], [14.555, 13.993, 5.648], [7.193, 6.642, 2.591], [6.568, 6.362, 4.888], [6.656, 5.096, 12.985], [6.077, 0.975, 6.083], [13.786, 6.837, 10.741], [4.215, 5.176, 13.189], [3.798, 11.019, 10.681], [8.052, 8.536, 12.932], [14.277, 9.342, 12.517], [1.893, 2.622, 11.991], [10.994, 13.36, 8.597], [5.769, 2.871, 10.72], [5.119, 5.506, 8.083]]}}, "notes_on_the_results": {"why_null": "Values of tauc_gap_ev that aren't known to be sound are left out. Values of youngs_modulus_gpa, bulk_modulus_gpa and shear_modulus_gpa that aren't known to be sound are left out."}, "run_times": ["melt and quench on a learned NEP in LAMMPS, and an anneal on PET-MAD-S 1.6, of which only 4 hot melts are used here, 6 runs (100 atoms): 789 to 1,122 s each on 4 vCPUs (AMD EPYC).", "r²SCAN+rVV10 dynamics in the DFT code, for one of a quench's four stages, 16 runs (100 atoms): 2,061 to 9,216 s each on 16 vCPUs (AMD EPYC, Intel Xeon).", "r²SCAN+rVV10 relaxation, 4 runs (100 atoms): 189 to 287 s each on 8 vCPUs (AMD EPYC).", "r²SCAN+rVV10 elastic constants in the DFT code, with the ions' moves proposed by the learned potential PET-MAD-S 1.6, 4 runs (100 atoms): 233 to 407 s each on 16 vCPUs (Intel Xeon).", "r²SCAN optical spectrum and HSE06 levels in the DFT code, 4 runs (100 atoms): 127 to 459 s each on 16 vCPUs (AMD EPYC, Intel Xeon).", "r²SCAN response to a field in the DFT code, 4 runs (100 atoms): 600 to 1,947 s each on 16 vCPUs (AMD EPYC, Intel Xeon).", "r²SCAN+rVV10 force constants in the DFT code, along moves proposed by the learned potential PET-MAD-S 1.6, 4 runs (100 atoms): 145 to 215 s each on 16 vCPUs (AMD EPYC, Intel Xeon)."]}